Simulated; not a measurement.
{"material": "P4₂/n Ag₄SiO₄(101) on R-3m Bi₂Te₃(0001)", "family": "junctions of semiconductors and insulators", "design": {"substrate": "Bi2Te3", "film": "Ag4SiO4", "fit": 1}, "method": "One abrupt interface between two stoichiometric slabs in vacuum, at 0 K, with the film strained to the substrate. Indices are on the axes of each space group's standard setting. Each crystal was relaxed beforehand in r²SCAN+rVV10 in VASP. The learned potential PET-MAD ranked its faces and endings, and with D3 chose the arrangement, and but for magnetic metals and some other magnets set the film's thinning and inner displacements and each slab's far face, which DFT holds as they are. r²SCAN+rVV10 in our DFT code (PAW, 480 eV, dipole correction) relaxed up to 6 Å on each side of the interface, and the same atoms of each slab alone, for up to three pairs of endings. The values are those of the pair with the highest work of separation less the cost of its two cuts, which is the potential's less what the bare slabs gain in DFT. Band edges are those of the unstrained bulk crystals in HSE06, plus any spin–orbit shift, lined up by the atoms' potentials in each slab's middle, and followed to the interface along any field there. The spin–orbit shifts of Bi₂Te₃ are HSE06's own, on that build. They're how far the whole zone's edges move, against the mean potential, when the coupling is turned on. The spin–orbit shifts of Ag₄SiO₄ are from r²SCAN in VASP.", "check_against_measurements": {"summary": "The valence offsets were compared with published measurements on 103 pairs, whatever face was measured, and the conduction offsets on 40, many of them derived from measured gaps. They were 0.91 and 0.93 eV off (root mean square). Half of the valence offsets were within 0.38 eV, but 19 missed by over 1 eV, and the worst by 3.9 eV. Sorted afterwards, those with a face that is said to be made neutral by a partly filled plane, or with a warning of a field, did no better than predicting no change, and those with a gap of over 6 eV were about 1.2 eV off. The work and the dipole are unchecked. About a fifth of the library was added after this comparison: most of its magnets, ordered alloys and semimetals, every crystal of over 24 atoms, and those with Pr, Nd or a noble gas.", "properties": {"valence offset": {"bar": "missed, with a mean error in a change of 0.92 eV, against a bar of 0.35 and 1.76 for predicting no change", "least_change_taken_as_resolved": "0.95 eV"}, "conduction offset": {"bar": "missed, with a mean error in a change of 0.70 eV, against a bar of 0.35 and 1.42 for predicting no change", "least_change_taken_as_resolved": "0.95 eV"}}}, "known_limit": "Our DFT code often warns that a k-mesh, which is shifted off Γ, lacks the crystal's symmetry. For 107 bulk crystals with that warning, the HSE06 gaps were within 0.1 eV of VASP's. Its effect on the slabs is untested.", "warnings": ["Nothing tests how far the two crystals would react in time, or whether this interface could be grown. Other faces, endings or oxygen contents can give very different values."], "caution": "Some of these results are doubtful; see the notes after them.", "substrate": {"formula": "Bi2Te3", "space_group": "R-3m", "lattice_lengths_A": [4.393, 4.393, 31.582], "face": "(0001)", "cells_in_the_ending": 1, "outer_planes_before_relaxing": "Te, Bi at 1.7 Å", "on_the_relaxed_bare_face": "each element's outermost atom lies at a depth of 0.0 Å for Te and 1.7 Å for Bi", "hse06_gap_eV": 0.08, "r2scan_rvv10_gap_without_spin_orbit_coupling_eV": 0.72, "spin_orbit_coupling_included": true, "bare_ionisation_energy_eV": 5.29, "bare_electron_affinity_eV": 5.21}, "film": {"formula": "Ag4SiO4", "space_group": "P4_2/n", "lattice_lengths_A": [7.396, 7.396, 4.676], "face": "(101)", "cells_in_the_ending": 1, "outer_planes_before_relaxing": "AgO, Ag at 0.3 Å, AgO at 0.8 Å, AgO at 1.2 Å", "on_the_relaxed_bare_face": "each element's outermost atom lies at a depth of 0.0 Å for O, 0.2 Å for Ag and 1.4 Å for Si", "note": "The lattice lengths are the unstrained crystal's, and the bare levels the strained film's.", "hse06_gap_eV": 1.8, "r2scan_rvv10_gap_without_spin_orbit_coupling_eV": 0.93, "spin_orbit_coupling_included": true, "bare_ionisation_energy_eV": 6.16, "bare_electron_affinity_eV": 4.36}, "fit": "1 cell of Ag₄SiO₄(101) on 4 of Bi₂Te₃(0001), with [010] along [10-10], in 66.9 Å² and 168 atoms; the film is strained by +2.9% and +0.4% in the plane and −2.4% along its normal", "values": {"valence_offset_eV": -0.25, "conduction_offset_eV": 1.46, "work_of_separation_J_per_m2": 0.7, "shortest_distance_across_A": 2.68, "interface_dipole_eV": 0.61, "alignment": "straddling (type I), with the lower conduction edge in Bi₂Te₃ and the higher valence edge in Bi₂Te₃"}, "standard_errors": {}, "definitions": {"valence_offset_eV": "The film's valence edge less the substrate's.", "conduction_offset_eV": "The film's conduction edge less the substrate's.", "work_of_separation_J_per_m2": "The energy to part the interface into two relaxed slabs, with the film still strained.", "shortest_distance_across_A": "The shortest distance between an atom of the substrate and one of the film.", "interface_dipole_eV": "How far joining raises the film's levels against the substrate's, from where a common vacuum level puts them."}, "search": ["the learned potential PET-MAD, with D3's dispersion, relaxed 32 placings of 2 pairs of endings, and has a work of separation of 0.70 J/m² for this one", "Bi₂Te₃ ends, before relaxing and in one cell of its face, in Te, Bi at 1.7 Å", "Ag₄SiO₄ ends, before relaxing and in one cell of its face, in AgO, Ag at 0.3 Å, AgO at 0.8 Å, AgO at 1.2 Å"], "other_endings": ["in the same DFT with Ag₄SiO₄ ending in Ag, AgO at 0.8 Å, AgO at 1.3 Å, AgO at 1.7 Å, which ranks 0.05 J/m² behind: valence offset −0.25 eV, conduction offset +1.46 eV, dipole +0.52 eV and work of separation 0.68 J/m², with a bare ionisation energy of 6.06 eV for Ag₄SiO₄ and O–Te nearest across (its joined cell's furthest atom, of Ag, moved 1.93 Å; less sure, for a rearranged joined cell and a rearranged bare slab)"], "bonding": "shortest distance across 2.68 Å (O–Te, the film's atom first); contacts within 1.17 times their covalent radii and 0.7 Å of both atoms' shortest: Ag–Te 7.5 per nm² at 2.75–3.11 Å", "structure": {"cell_A": [[0.0, 7.609, 0.0], [-8.786, 0.0, 0.0], [0.0, 0.0, 67.2]], "symbols": "Te Bi Te Bi Te Te Bi Te Bi Te Te Bi Te Bi Te Te Bi Te Bi Te Te Bi Te Bi Te Te Bi Te Bi Te Te Bi Te Bi Te Te Bi Te Bi Te Te Bi Te Bi Te Te Bi Te Bi Te Te Bi Te Bi Te Te Bi Te Bi Te Ag O Ag O Ag Ag O O Si Si O O Ag Ag O Ag O Ag Ag O Ag O Ag Ag O O Si Si O O Ag Ag O Ag O Ag Ag O Ag O Ag Ag O O Si Si O O Ag Ag O Ag O Ag Ag O Ag O Ag Ag O O Si Si O O Ag Ag O Ag O Ag Ag O Ag O Ag Ag O O Si Si O O Ag Ag O Ag O Ag Ag O Ag O Ag Ag O O Si Si O O Ag Ag O Ag O Ag", "substrate_atoms": 60, "positions_from_the_learned_potential_A": [[-4.39, 0.0, 7.26], [-2.19, 1.27, 8.96], [-4.39, 2.54, 11.03], [-4.39, 0.0, 13.06], [-2.2, 1.27, 14.78], [-4.39, 2.54, 17.79], [-2.2, 3.8, 19.51], [-2.2, 1.27, 21.55], [-4.39, 2.54, 23.59], [-2.2, 3.8, 25.31], [-2.2, 1.27, 28.32], [-4.39, 2.54, 30.04], [-4.38, 0.0, 32.09], [-2.19, 1.21, 34.15], [-4.45, 2.59, 35.9], [-6.58, 3.81, 7.26], [-4.39, 5.08, 8.96], [-6.59, 6.34, 11.03], [-6.59, 3.8, 13.06], [-4.39, 5.07, 14.78], [-6.59, 6.34, 17.79], [-4.39, 7.61, 19.51], [-4.39, 5.07, 21.55], [-6.59, 6.34, 23.59], [-4.39, 7.61, 25.31], [-4.39, 5.07, 28.32], [-6.59, 6.34, 30.04], [-6.56, 3.79, 32.11], [-4.34, 5.09, 34.17], [-6.64, 6.28, 35.78], [-8.78, 0.0, 7.26], [-6.58, 1.27, 8.96], [-8.78, 2.54, 11.03], [-8.79, 0.0, 13.06], [-6.59, 1.27, 14.78], [-8.79, 2.54, 17.79], [-6.59, 3.8, 19.51], [-6.59, 1.27, 21.55], [-8.79, 2.54, 23.59], [-6.59, 3.8, 25.31], [-6.59, 1.27, 28.32], [-0.0, 2.54, 30.04], [-0.02, 0.04, 32.13], [-6.62, 1.34, 34.11], [-8.73, 2.56, 35.82], [-2.19, 3.81, 7.26], [-8.78, 5.08, 8.96], [-2.19, 6.34, 11.03], [-2.2, 3.8, 13.06], [-0.0, 5.07, 14.78], [-2.2, 6.34, 17.79], [-0.0, 7.61, 19.51], [-0.0, 5.07, 21.55], [-2.2, 6.34, 23.59], [-0.0, 7.61, 25.31], [-8.79, 5.07, 28.32], [-2.2, 6.34, 30.04], [-2.25, 3.76, 32.03], [-8.76, 5.06, 34.09], [-2.13, 6.32, 35.9], [-5.13, 5.36, 59.46], [-6.83, 2.17, 59.94], [-8.64, 1.29, 59.76], [-1.74, 0.45, 59.55], [-7.67, 6.34, 58.93], [-3.11, 1.92, 59.02], [-1.02, 5.54, 59.05], [-4.68, 3.22, 58.67], [-6.3, 2.8, 58.57], [-1.92, 6.79, 58.52], [-3.48, 6.37, 58.39], [-7.05, 4.22, 58.19], [-5.14, 0.03, 57.87], [-0.89, 3.94, 57.7], [-6.41, 1.72, 57.33], [-8.2, 0.61, 57.0], [-1.37, 7.31, 57.04], [-3.9, 4.25, 56.88], [-6.67, 5.33, 56.37], [-0.65, 2.54, 56.13], [-2.59, 1.64, 55.99], [-4.34, 0.5, 55.61], [-1.07, 5.92, 55.47], [-5.63, 2.14, 55.07], [-3.58, 5.54, 55.18], [-7.3, 3.45, 54.77], [-0.07, 2.97, 54.66], [-4.45, 6.81, 54.63], [-6.01, 6.33, 54.53], [-0.97, 4.24, 54.13], [-7.63, 0.06, 54.16], [-3.47, 3.86, 53.84], [-0.15, 1.69, 53.64], [-1.89, 0.51, 53.29], [-3.87, 7.29, 53.18], [-6.51, 4.31, 52.98], [-0.51, 5.47, 52.47], [-3.16, 2.5, 52.26], [-5.15, 1.66, 52.16], [-6.89, 0.48, 51.8], [-3.57, 5.92, 51.6], [-8.19, 2.11, 51.28], [-6.06, 5.54, 51.3], [-1.02, 3.45, 50.91], [-2.58, 2.97, 50.8], [-6.96, 6.81, 50.78], [-8.52, 6.33, 50.67], [-3.48, 4.24, 50.28], [-1.36, 0.06, 50.3], [-5.98, 3.86, 49.98], [-2.66, 1.69, 49.78], [-4.4, 0.51, 49.44], [-6.38, 7.29, 49.32], [-0.24, 4.31, 49.12], [-3.02, 5.47, 48.61], [-5.67, 2.5, 48.41], [-7.65, 1.66, 48.3], [-0.61, 0.48, 47.95], [-6.08, 5.92, 47.74], [-1.92, 2.11, 47.43], [-8.57, 5.54, 47.45], [-3.53, 3.45, 47.05], [-5.09, 2.97, 46.95], [-0.68, 6.81, 46.92], [-2.25, 6.33, 46.81], [-5.99, 4.24, 46.42], [-3.87, 0.06, 46.45], [-8.49, 3.86, 46.12], [-5.17, 1.69, 45.93], [-6.91, 0.51, 45.58], [-0.1, 7.29, 45.47], [-2.74, 4.31, 45.27], [-5.53, 5.47, 44.75], [-8.18, 2.5, 44.55], [-1.38, 1.66, 44.44], [-3.12, 0.48, 44.09], [-8.58, 5.92, 43.89], [-4.43, 2.11, 43.57], [-2.29, 5.54, 43.59], [-6.04, 3.45, 43.2], [-7.6, 2.97, 43.09], [-3.19, 6.81, 43.07], [-4.75, 6.33, 42.96], [-8.49, 4.24, 42.57], [-6.4, 0.04, 42.6], [-2.23, 3.88, 42.27], [-7.71, 1.68, 42.1], [-0.68, 0.54, 41.75], [-2.61, 7.25, 41.59], [-5.33, 4.37, 41.4], [-8.07, 5.47, 40.87], [-1.91, 2.5, 40.73], [-3.88, 1.65, 40.62], [-5.63, 0.48, 40.28], [-2.32, 5.84, 40.01], [-6.87, 2.19, 39.77], [-4.85, 5.53, 39.71], [-8.55, 3.48, 39.38], [-1.32, 2.99, 39.26], [-5.68, 6.85, 39.2], [-7.27, 6.39, 39.08], [-2.23, 4.2, 38.65], [-0.03, 0.15, 38.77], [-4.52, 3.69, 38.43], [-1.41, 1.65, 38.31], [-3.24, 0.63, 38.01], [-5.11, 7.34, 37.77], [-7.39, 4.37, 37.68]], "relaxed_positions_A": [[-4.39, 0.0, 7.26], [-2.19, 1.27, 8.96], [-4.39, 2.54, 11.03], [-4.39, 0.0, 13.06], [-2.2, 1.27, 14.78], [-4.39, 2.54, 17.79], [-2.2, 3.8, 19.51], [-2.2, 1.27, 21.55], [-4.39, 2.54, 23.59], [-2.2, 3.8, 25.31], [-2.2, 1.27, 28.32], [-4.39, 2.54, 30.04], [-4.37, 0.01, 32.09], [-2.17, 1.21, 34.17], [-4.44, 2.59, 35.91], [-6.58, 3.81, 7.26], [-4.39, 5.08, 8.96], [-6.59, 6.34, 11.03], [-6.59, 3.8, 13.06], [-4.39, 5.07, 14.78], [-6.59, 6.34, 17.79], [-4.39, 7.61, 19.51], [-4.39, 5.07, 21.55], [-6.59, 6.34, 23.59], [-4.39, 7.61, 25.31], [-4.39, 5.07, 28.32], [-6.59, 6.34, 30.04], [-6.57, 3.79, 32.09], [-4.34, 5.08, 34.15], [-6.61, 6.28, 35.81], [-8.78, 0.0, 7.26], [-6.58, 1.27, 8.96], [-8.78, 2.54, 11.03], [-8.79, 0.0, 13.06], [-6.59, 1.27, 14.78], [-8.79, 2.54, 17.79], [-6.59, 3.8, 19.51], [-6.59, 1.27, 21.55], [-8.79, 2.54, 23.59], [-6.59, 3.8, 25.31], [-6.59, 1.27, 28.32], [0.0, 2.54, 30.04], [-0.02, 0.04, 32.13], [-6.61, 1.34, 34.12], [-8.72, 2.56, 35.85], [-2.19, 3.81, 7.26], [-8.78, 5.08, 8.96], [-2.19, 6.34, 11.03], [-2.2, 3.8, 13.06], [0.0, 5.07, 14.78], [-2.2, 6.34, 17.79], [0.0, 7.61, 19.51], [0.0, 5.07, 21.55], [-2.2, 6.34, 23.59], [0.0, 7.61, 25.31], [-8.79, 5.07, 28.32], [-2.2, 6.34, 30.04], [-2.24, 3.77, 32.04], [-8.75, 5.06, 34.1], [-2.13, 6.31, 35.9], [-5.14, 5.36, 59.45], [-6.84, 2.17, 59.93], [-8.65, 1.29, 59.74], [-1.75, 0.45, 59.54], [-7.68, 6.34, 58.92], [-3.13, 1.92, 59.0], [-1.04, 5.54, 59.04], [-4.69, 3.22, 58.65], [-6.31, 2.8, 58.56], [-1.93, 6.79, 58.51], [-3.49, 6.37, 58.37], [-7.06, 4.22, 58.17], [-5.16, 0.03, 57.86], [-0.9, 3.94, 57.68], [-6.42, 1.72, 57.31], [-8.22, 0.61, 56.98], [-1.38, 7.31, 57.02], [-3.91, 4.25, 56.87], [-6.68, 5.33, 56.36], [-0.66, 2.54, 56.12], [-2.6, 1.64, 55.97], [-4.35, 0.5, 55.6], [-1.08, 5.92, 55.46], [-5.65, 2.14, 55.06], [-3.59, 5.54, 55.16], [-7.31, 3.45, 54.75], [-0.09, 2.97, 54.64], [-4.46, 6.81, 54.62], [-6.03, 6.33, 54.51], [-0.99, 4.24, 54.12], [-7.65, 0.06, 54.14], [-3.49, 3.86, 53.82], [-0.17, 1.69, 53.62], [-1.91, 0.51, 53.28], [-3.88, 7.29, 53.16], [-6.52, 4.31, 52.96], [-0.52, 5.47, 52.45], [-3.17, 2.5, 52.25], [-5.16, 1.66, 52.14], [-6.9, 0.48, 51.79], [-3.58, 5.92, 51.58], [-8.21, 2.11, 51.27], [-6.07, 5.54, 51.29], [-1.03, 3.45, 50.89], [-2.6, 2.97, 50.79], [-6.97, 6.81, 50.76], [-8.54, 6.33, 50.65], [-3.49, 4.24, 50.26], [-1.37, 0.06, 50.29], [-6.0, 3.86, 49.96], [-2.68, 1.69, 49.77], [-4.42, 0.51, 49.42], [-6.39, 7.29, 49.31], [-0.25, 4.31, 49.11], [-3.03, 5.47, 48.59], [-5.68, 2.5, 48.39], [-7.67, 1.66, 48.28], [-0.62, 0.48, 47.93], [-6.09, 5.92, 47.73], [-1.93, 2.11, 47.41], [-8.58, 5.54, 47.43], [-3.54, 3.45, 47.04], [-5.1, 2.97, 46.93], [-0.7, 6.81, 46.91], [-2.26, 6.33, 46.8], [-6.0, 4.24, 46.41], [-3.88, 0.06, 46.43], [-8.5, 3.86, 46.11], [-5.18, 1.69, 45.91], [-6.92, 0.51, 45.57], [-0.12, 7.29, 45.45], [-2.76, 4.31, 45.25], [-5.54, 5.47, 44.74], [-8.19, 2.5, 44.53], [-1.39, 1.66, 44.43], [-3.13, 0.48, 44.07], [-8.6, 5.92, 43.87], [-4.44, 2.11, 43.55], [-2.31, 5.54, 43.57], [-6.05, 3.45, 43.18], [-7.61, 2.97, 43.08], [-3.21, 6.81, 43.05], [-4.77, 6.33, 42.94], [-8.51, 4.24, 42.55], [-6.44, 0.01, 42.6], [-2.25, 3.86, 42.27], [-7.71, 1.68, 42.07], [-0.67, 0.52, 41.74], [-2.62, 7.26, 41.58], [-5.31, 4.37, 41.4], [-8.1, 5.49, 40.87], [-1.91, 2.5, 40.71], [-3.89, 1.66, 40.64], [-5.64, 0.48, 40.28], [-2.32, 5.86, 39.99], [-6.86, 2.21, 39.81], [-4.85, 5.53, 39.7], [-8.55, 3.47, 39.38], [-1.33, 3.0, 39.25], [-5.69, 6.85, 39.2], [-7.28, 6.39, 39.08], [-2.22, 4.2, 38.64], [-0.04, 0.15, 38.77], [-4.51, 3.7, 38.43], [-1.41, 1.65, 38.29], [-3.25, 0.63, 38.02], [-5.12, 7.33, 37.77], [-7.36, 4.38, 37.72]], "largest_force_eV_per_A": 0.048}, "notes_on_the_results": {"warnings": ["Spin–orbit coupling may close or invert Bi₂Te₃'s gap, so its edges may be out by a few tenths of an eV.", "The calculated cell of Ag₄SiO₄ differs in shape from its measured one by over 5%, so the fit and the strains may not be the real crystal's.", "The comparison with measurements had no search of the whole zone, and took every spin–orbit shift from r²SCAN, so it doesn't test how the edges of Bi₂Te₃ are found here."]}, "run_times": ["structure search with the learned potential PET-MAD and D3 (168 atoms): 617 s on 16 vCPUs (AMD EPYC).", "r²SCAN+rVV10 potentials and edges of a bulk crystal in our DFT code, 2 runs (5 to 18 atoms): 7 to 8 s each on 16 vCPUs (AMD EPYC).", "HSE06 band edges of a bulk crystal in our DFT code, 2 runs (5 to 18 atoms): 10 s each on 16 vCPUs (AMD EPYC).", "r²SCAN+rVV10 relaxation of a slab in our DFT code, 5 runs (60 to 168 atoms): 51 to 492 s each on 16 vCPUs (Intel Xeon).", "r²SCAN+rVV10 single point of a slab in our DFT code, 2 runs (168 atoms): 383 to 473 s each on 60 vCPUs (Intel Xeon).", "r²SCAN+rVV10 single point of a slab in our DFT code, 3 runs (60 to 108 atoms): 99 to 171 s each on 16 vCPUs (AMD EPYC).", "HSE06 band edges of Bi₂Te₃, at listed points and over the zone, in our DFT code (5 atoms): 14 s on 16 vCPUs (AMD EPYC).", "HSE06 band edges of Bi₂Te₃ over the zone, without and with spin–orbit coupling, each started from r²SCAN, in our DFT code (5 atoms): 174 s on 16 vCPUs (Intel Xeon).", "HSE06 band edges of Ag₄SiO₄, at listed points and over the zone, in our DFT code (18 atoms): 16 s on 16 vCPUs (AMD EPYC)."]}